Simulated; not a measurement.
{"formula": "Li6CdTl5", "space_group": "Immm", "property": "Bader charges", "method": {"name": "r²SCAN, with Bader's analysis of the density", "program": "our DFT code", "known_error": "In our tests on over 100 crystals, our DFT code's and VASP's mean charges of an element differed by 0.01 e in the median, and by about 0.3 e at most, in perchlorates, where our DFT code's match a calculation with all the electrons."}, "notes": ["Sites are numbered by element in the order of the structure's list, and are given only where an element's atoms differ by 0.05 e or more.", "A Bader charge is not an oxidation state: in a salt it's usually smaller, and in an alloy it also counts how the atoms share the space.", "Our own script averages the atoms' charges, and gives any maximum of the density on a bond between two like atoms of a non-metal or metalloid to those atoms.", "Electrons between the atoms, as in an electride, count as an atom's unless the density has a maximum there.", "The values leave out spin–orbit coupling."], "structure": {"cell": {"a": 4.861, "b": 6.773, "c": 14.553}, "sites": [["Li", "4g", 0, 0.2525, 0], ["Li", "8l", 0, 0.2493, 0.3331], ["Cd", "2b", 0, 0.5, 0.5], ["Tl", "2c", 0.5, 0.5, 0], ["Tl", "4i", 0, 0, 0.161], ["Tl", "4j", 0.5, 0, 0.3318]], "relaxed_in": "r²SCAN", "starting_structure": "a calculated one from the Alexandria database"}, "values": {"mean_charges_e": {"Li": 0.86, "Cd": -0.63, "Tl": -0.91}, "charges_of_unlike_sites_e": {"Tl1": -0.95, "Tl2": -0.92, "Tl3": -0.87}, "mean_basin_volumes_Å3": {"Li": 3.8, "Cd": 32.0, "Tl": 36.9}}, "ground_state": {"method": "r²SCAN", "program": "our DFT code", "energy_above_hull_meV_per_atom": 3, "magnetic_order": "none"}, "run_times": {"this_property": ["Our DFT code, r²SCAN single point with Bader charges (12 atoms, 432 k-points): 11 s on 16 vCPUs (Intel Xeon)."]}}